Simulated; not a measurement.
{"formula": "La9CSb5O4", "space_group": "P4/n", "property": "Bader charges", "method": {"name": "r²SCAN+rVV10, with Bader's analysis of the density", "program": "our DFT code", "known_error": "In our tests on over 100 crystals, our DFT code's and VASP's mean charges of an element differed by 0.01 e in the median, and by about 0.3 e at most, in perchlorates, where our DFT code's match a calculation with all the electrons."}, "notes": ["Sites are numbered by element in the order of the structure's list, and are given only where an element's atoms differ by 0.05 e or more.", "A Bader charge is not an oxidation state: in a salt it's usually smaller, and in an alloy it also counts how the atoms share the space.", "Our own script averages the atoms' charges, and gives any maximum of the density on a bond between two like atoms of a non-metal or metalloid to those atoms.", "Electrons between the atoms, as in an electride, count as an atom's unless the density has a maximum there.", "The values leave out spin–orbit coupling."], "structure": {"origin_choice": 2, "cell": {"a": 10.494, "c": 9.477}, "sites": [["La", "2c", 0.25, 0.25, 0.182], ["La", "8g", 0.0235, 0.1711, 0.503], ["La", "8g", 0.046, 0.6458, 0.1603], ["C", "2c", 0.25, 0.25, 0.4316], ["Sb", "2c", 0.25, 0.25, 0.8178], ["Sb", "8g", 0.0561, 0.6522, 0.8019], ["O", "8g", 0.0236, 0.6281, 0.402]], "relaxed_in": "r²SCAN+rVV10", "starting_structure": "a calculated one from the Materials Project"}, "values": {"mean_charges_e": {"La": 1.76, "C": -1.88, "Sb": -1.68, "O": -1.38}, "charges_of_unlike_sites_e": {"La1": 1.58, "La2": 1.85, "La3": 1.71, "Sb1": -1.6, "Sb2": -1.7}, "mean_basin_volumes_Å3": {"La": 23.0, "C": 18.5, "Sb": 47.5, "O": 14.7}}, "ground_state": {"method": "r²SCAN+rVV10", "program": "our DFT code", "energy_above_hull_meV_per_atom": 12, "magnetic_order": "none"}, "run_times": {"this_property": ["Our DFT code, r²SCAN+rVV10 single point with Bader charges (38 atoms, 96 k-points): 62 s on 16 vCPUs (AMD EPYC)."]}}